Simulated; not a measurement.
{"formula": "K2Cu2HfSe4", "space_group": "C2/m", "property": "refractive index and optical absorption", "method": {"name": "r²SCAN by independent particles, moved to HSE06's gap, without excitons, local fields, phonons or spin–orbit coupling", "program": "dft"}, "notes": ["Optical spectrum by independent particles, in the DFT code with r²SCAN, without excitons, local fields, phonons or spin–orbit coupling. Every transition is moved up by 0.56 eV, which makes the least direct gap 0.66 eV, as in HSE06. That is also its band gap.", "The remaining notes are on the crystal's structure and ground state.", "r²SCAN puts Cu's and Ag's filled d levels too high, so such a compound's gap is typically 0.6 to 1.1 eV too narrow, and can close."], "caution": "Some of these results are doubtful; see the notes after them.", "structure": {"cell": {"a": 14.486, "b": 3.936, "c": 7.763, "beta": 109.32}, "sites": [["K", "4i", 0.136, 0, 0.5659], ["Cu", "4i", 0.3156, 0, 0.0124], ["Hf", "2a", 0, 0, 0], ["Se", "4i", 0.1942, 0, 0.1828], ["Se", "4i", 0.4823, 0, 0.228]], "relaxed_in": "r²SCAN", "starting_structure": "a calculated one from the Alexandria database"}, "values": {"refractive_index_at_589_nm": null, "onset_of_direct_absorption_at_1_per_μm_eV": null}, "ground_state": {"method": "r²SCAN", "program": "dft", "energy_above_hull_meV_per_atom": 1, "magnetic_order": "none"}, "notes_on_the_results": {"notes": ["The unshifted direct gap is under 0.15 eV. The dipoles grow as one over that gap, and a shift doesn't shrink them, so the absorption near the edge can be far too high. So none of the figures in these notes is given as a value.", "The transition across r²SCAN's least direct gap, at Γ, is weak: its Kane energy 2|p|²/m is 0.02 eV, as a mean over polarisations. The first one at that point whose mean Kane energy is 1 eV or more lies 1.59 eV higher.", "Averaged over polarisations, absorption reaches 1 per μm (10⁴ cm⁻¹) at 0.92 eV, which is 0.26 eV above the band gap of 0.66 eV, and 10 per μm at 2.38 eV. At 589 nm (2.10 eV) it is 2.6 per μm.", "Some polarisation reaches 1 per μm at 0.67 eV, but from 1.30 to 1.54 eV none does, and only at 2.16 eV do they all. So no spread is given. The first polarisation lies along b and the last at 28° from a, 90° apart. In between, the strongest absorption falls back to 0.77 per μm, at 1.34 eV.", "Up to 8 eV, the mean ε₂, smoothed by 0.1 eV, has peaks of 0.57 at 0.9 eV, 0.98 at 1.9 eV, 7.8 at 2.7 eV and 7.5 at 5.7 eV.", "With the ions held, the mean permittivity is 7.37 in the static limit, for a long-wave index of 2.71 and a birefringence of 0.430. At 589 nm the mean refractive index is 3.08 (2.61 perpendicular to the ab plane, 2.89 along b and 3.65 along a), with a birefringence of 1.050. That photon's energy lies above the direct gap, so the index there is the real part of a complex one, and can change fast with the wavelength. The mean index rises by 0.5493 from 656 to 486 nm, for an Abbe number of 3.8, which doesn't count, since the crystal absorbs at or near those wavelengths.", "Sunlight (AM1.5G) offers 61.1 mA/cm² above the band gap of 0.66 eV, of which a film 500 nm thick on a mirror, with no reflection at its front, absorbs 42.9. With only the radiative loss of a perfect absorber with that gap, the film's efficiency would be 15.1%.", "The shift exceeds the gap that it corrects, so the strength of the absorption near the edge is uncertain."], "on_the_method": {"known_error": "Our tests don't cover a spectrum that fails its checks."}}, "run_times": {"this_property": ["HSE06 single point with band energies, 2 runs (9 atoms, 80 k-points): 22 s (bands at 5 k-points) and 29 s (bands at 3 k-points) on 16 vCPUs (AMD EPYC).", "HSE06 single point (9 atoms, 80 k-points): 26 s on 16 vCPUs (AMD EPYC).", "r²SCAN single point with independent-particle optics (9 atoms, 160 k-points, 80-point k-mesh for the optics, 118 bands, k·p interpolation between the k-points): 71 s on 4 vCPUs (AMD EPYC).", "r²SCAN single point with independent-particle optics (9 atoms, 160 k-points, 1 k-point for the optics, 17 empty bands): 29 s on 4 vCPUs (AMD EPYC).", "Together these used 27 vCPU-minutes."]}}